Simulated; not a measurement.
{"formula": "Pb2ZrTiO6", "space_group": "R3m", "property": "point defect", "of": {"defect": "La on Pb's site", "site": ["Pb", "3a", 0, 0, 0.4975]}, "method": {"name": "HSE06 supercell at one k-point, with the atoms relaxed from where r²SCAN left them after a search in PBEsol, and corrected for its size, with r²SCAN's changes of energy in a larger supercell of 130 atoms", "program": "VASP 6.6.1, with our DFT code for the band gap and the permittivities, and pydefect 0.10.1 for the correction", "known_error": "Twenty donors' levels were 0.13 eV from measured ones on average, but the eight deeper than 0.1 eV were 0.3 off and the worst 1.2; those tests had no larger supercell and no relaxation in the hybrid. This method failed a later check on impurities of many sorts, though it would have passed without the cases in Ge. It missed 11 of 52 measured levels, and we allowed at most a fifth. With each missed one put at a band edge, it was off by 17% of the gap on average, and a guess of mid-gap by 24%. That leaves out 54 more, which it hadn't settled or hadn't been run for. Of the 33 in hosts other than Ge it missed 2, and was off by 9%, against that guess's 24%."}, "notes": ["Only the nearest neighbours are listed, so longer bonds may be left out. An element's sites are numbered in the order in which the structure lists them.", "In such a compound of Pb and Ti, HSE06's gap may be too wide as well as too narrow, and the levels' depths err with it.", "The remaining notes are on the crystal's structure and ground state.", "In a wide-gap oxide of Ti, V, Nb, Ta, Mo or W, the gap in r²SCAN is typically 0 to 15% below the measured edge of absorption, by our tests."], "caution": "Some of these results are doubtful; see the notes after them.", "values": {"host_band_gap_eV": 3.9, "stable_charges": [1, 0], "further_charges_may_be_stable": true, "transition_levels": [{"charges": "+1/0", "above_valence_band_eV": 3.32, "below_conduction_band_eV": 0.58}], "capture_of_a_carrier": {"charge_before": 0, "captures": "hole", "zero_phonon_line_eV": 3.32, "relaxation_energy_eV": 0.7, "mean_phonon_energy_meV": 81, "huang_rhys_factor": null, "classical_barrier_to_nonradiative_capture_eV": 2.44, "emission_peak_if_radiative_eV": 2.62, "emission_width_at_300_K_eV": 0.59}}, "structure": {"cell": {"a": 5.735, "c": 14.245}, "sites": [["Pb", "3a", 0, 0, 0], ["Pb", "3a", 0, 0, 0.4975], ["Zr", "3a", 0, 0, 0.7296], ["Ti", "3a", 0, 0, 0.2297], ["O", "9b", 0.1667, 0.8333, 0.2936], ["O", "9b", 0.1768, 0.8232, 0.7987]], "relaxed_in": "r²SCAN", "starting_structure": "a calculated one from the Materials Project"}, "ground_state": {"method": "r²SCAN", "program": "our DFT code", "energy_above_hull_meV_per_atom": 31, "magnetic_order": "none"}, "notes_on_the_results": {"notes": ["Charges from +1 to −1 were calculated, in a supercell of 60 atoms whose images lie 10.0 Å apart. There, at one mean-value k-point, away from Γ, VASP relaxed 20 defect structures with PBEsol, and then, with r²SCAN, the best at each charge that the defect held. A relaxation stops, often at its first step in the second functional, once it is predicted to gain under 4 meV more in the first or 8 meV in the second, and that gain is counted. One that runs out of steps may have up to 50 meV left. The size correction (after Kumagai and Oba) uses a static permittivity of 30 to 171 by axis. Each of two sites of Pb had its own search through the charges. The numbers here are for the site Pb2, on which the defect costs least in PBEsol at a charge of +1.", "VASP then relaxed the perfect cell and two of the defect's structures in HSE06, on the same lattice. The perfect cell's atoms moved by up to 0.03 Å, which gained 0.04 eV, and the defect's structures were given the same moves beforehand. The valence-band top is the perfect cell's highest level, moved by r²SCAN's step from its k-point to the true top. The gap of 3.90 eV is HSE06's by our DFT code on r²SCAN's structure, plus the 0.02 eV by which relaxing widened it at the cell's k-point. These values leave out spin–orbit coupling, which narrows the ground state's gap by 0.04 eV.", "With r²SCAN, VASP also relaxed the states that are stable or nearly so in a larger supercell, of 130 atoms whose images lie 12.8 Å apart, and corrected them likewise. That changed their energies by −0.05 eV at +1. HSE06 wasn't run in that cell, and its energies at those charges are given the same changes.", "As the Fermi level rises through the gap, the defect's charge goes from +1 to 0. (+1/0) lies 3.32 eV above the valence-band top and 0.58 eV below the conduction-band bottom. No negative state was found to be stable in the gap.", "Counting from the valence-band top, the study from r²SCAN's energies, in HSE06's gap of 3.88 eV on r²SCAN's structure, has (+1/0) not settled.", "At a charge of +1, it has 9 O at 2.49 to 2.82 Å, where Pb had 9 O at 2.45 to 2.92 Å. At a charge of 0, with one unpaired electron and 92% of the atoms' spin on one Ti, it has 9 O at 2.49 to 3.03 Å, where Pb had 9 O at 2.45 to 2.92 Å.", "The defect's own relaxation in HSE06 gained 0.03 eV at +1 and 0.45 eV at 0.", "At a charge of 0 the defect can capture a hole from the valence-band top, which frees 3.32 eV. The atoms then move, by 3.4 amu^½ Å in mass-weighted distance, and give 0.70 eV to phonons, so the emission peaks at 2.62 eV. Of that relaxation, 0.08 eV is the correction for the cell's size, mostly for the ions' polarisation beyond it. The motion and its forces are only those within the cell. By the forces that set off that motion, the phonons' mean energy is 81 meV, and so the Huang–Rhys factor is 8.7. That makes the band 0.56 eV wide at half its height in the cold, and 0.59 eV at 300 K. The two states' parabolas cross 2.4 eV up, which is the classical barrier to capture without light. Any error in HSE06's gap passes into these energies. Stiff modes rule the phonons' mean energy, and far softer ones the atoms' motion, so that Huang–Rhys factor can't be trusted. In our one test, HSE06 put the emission of C in GaN 0.6 eV too low.", "Where La has a partly filled d or f shell, its levels are less sure, since its starting structures and spins come from semilocal functionals, and a hybrid too can misplace such a shell. Not every starting structure settled in the search for a distortion that traps an electron at a charge of +1, so a lower state at a charge of 0 may have been missed. At a charge of −1 the extra electrons spread widely from each of the search's usual starting structures that settled in PBEsol, whose conduction band lies too low. So four distorted starting structures were relaxed again at a k-point where that band lies 0.11 eV higher. None gave a settled structure with those electrons localised in the gap. A DX centre isn't ruled out.", "The levels on the other site are only for information, and are from r²SCAN's energies in the first supercell, counted from HSE06's valence-band top. On Pb1 it costs 0.01 eV less in mid-gap, and has (+1/0) at 3.43 eV.", "The functionals r²SCAN, HSE06 and DD-RSH-CAM agree that this defect can turn positive (a donor level), and that it is stable at a charge of +1 and 0. A level counts here however deep it is, and needn't dope the crystal. Further charges may be stable in each. The one level that can be compared is (+1/0): HSE06 and DD-RSH-CAM put it 85% and 72% of the way up their gaps, and differ by 13% of the gap. Levels that aren't settled in r²SCAN are left out of this comparison, and the functionals may differ more on those. These results aren't independent: each hybrid starts from r²SCAN's structures and spins and tries no other charge, and r²SCAN takes HSE06's band edges.", "The remaining notes are on the crystal's structure and ground state.", "Another structure of this formula, one from the Materials Project in space group P4mm, lies 10 meV per atom below the crystal."]}, "run_times": {"this_property": ["Our DFT code, r²SCAN single point (10 atoms, 4×4×4 k-mesh): 6 s on 4 vCPUs (AMD EPYC).", "Our DFT code, HSE06 single point with band energies (10 atoms, 50 k-points, bands at 3 k-points): 34 s on 16 vCPUs (AMD EPYC).", "Our DFT code, r²SCAN single point with band energies (10 atoms, 5×5×5 k-mesh, bands at 4 k-points): 7 s on 4 vCPUs (AMD EPYC).", "Our DFT code, r²SCAN DFPT Γ-point phonons, permittivity and Born charges with their ground state (10 atoms, 4×4×4 k-mesh, further k-points of its own for the field's response): 17 s on 16 vCPUs (AMD EPYC).", "Our DFT code, r²SCAN DFPT Γ-point phonons with their ground state (10 atoms, 320 k-points): 36 s on 16 vCPUs (AMD EPYC).", "pydefect, finite-size charge corrections, 35 runs: 2 to 4 s each on 4 vCPUs, summing to 1.8 min.", "Its runs, timed or not, include those on the perfect crystal, and the semilocal search for the defect's structures."]}}